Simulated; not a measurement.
{"formula": "Li5CrBr8", "space_group": "Cmmm", "property": "refractive index and optical absorption", "method": {"name": "r²SCAN+U by independent particles, moved to HSE06's gap, without excitons, local fields, phonons or spin–orbit coupling", "program": "dft", "known_error": "We have no test on magnets, and in our tests on 54 other crystals with direct gaps over 1.2 eV, it missed the refractive index measured below the gap by 3% on average."}, "notes": ["In a magnet one shift for all transitions is crude, and those within an ion's own shell, which colour many such crystals, are missing.", "The onsets share the error of HSE06's gap. In our tests on 44 magnetic insulators of 3d metals, HSE06 missed the measured gap, mostly an edge of absorption, by 0.7 eV on average, and was usually too wide.", "Coordinates of k are in the reciprocal axes of the conventional cell.", "The remaining notes are on the crystal's structure and ground state.", "In our tests on five chlorides and bromides, the gap in r²SCAN with a U was up to 1.5 eV too narrow.", "r²SCAN+U can choose the wrong magnetic order, or give one to a crystal that really has none."], "caution": "The crystal's structure or ground state is in some doubt; see the notes after the results.", "values": {"refractive_index_at_long_wavelengths": 1.9, "electronic_permittivity": 3.59, "refractive_index_at_589_nm": 1.96, "refractive_index_at_589_nm_by_polarisation": {"along a": 1.96, "along b": 1.96, "along c": 1.97}, "birefringence_at_long_wavelengths": 0.012, "birefringence_at_589_nm": 0.015, "abbe_number": 16, "onset_of_direct_absorption_at_1_per_μm_eV": 3.35, "onset_above_band_gap_eV": 0.16, "onset_of_direct_absorption_at_10_per_μm_eV": 3.45, "direct_absorption_at_589_nm_per_μm": 0, "efficiency_of_an_ideal_solar_cell_0.5_μm_thick_by_direct_absorption_percent": 1.9}, "structure": {"cell": {"a": 7.745, "b": 10.825, "c": 7.715}, "sites": [["Li", "2a", 0, 0, 0], ["Li", "8m", 0.25, 0.25, 0.2337], ["Cr", "2d", 0, 0, 0.5], ["Br", "4i", 0, 0.2522, 0], ["Br", "4j", 0, 0.234, 0.5], ["Br", "8o", 0.2316, 0, 0.2682]], "relaxed_in": "r²SCAN+U (U = 1 eV on Cr)", "starting_structure": "a calculated one, made by putting other elements into a structure from the Materials Project or the Crystallography Open Database and relaxing it with the learned potential PET-OMat"}, "ground_state": {"method": "r²SCAN+U", "program": "dft", "energy_above_hull_meV_per_atom": 4, "magnetic_order": "ferromagnetic", "kind_of_order_is_decided_in_this_method": false}, "notes_on_the_results": {"notes": ["Every transition is moved up by 0.88 eV, which makes the least direct gap 3.35 eV, as in HSE06. The band gap in HSE06 is 3.19 eV, and without phonons nothing is absorbed between the two.", "The transition across r²SCAN+U's least direct gap, at a point near k = (0.27, 0.53, 0.5), is weak: its Kane energy 2|p|²/m is 0.09 eV, as a mean over polarisations (0.15 along a, 0.12 along b and 0.00 along c). The first transition at that point whose mean Kane energy is 1 eV or more lies 2.31 eV higher.", "Up to 10 eV, the mean ε₂, smoothed by 0.1 eV, has peaks of 2.1 at 3.6 eV, 1.2 at 4.7 eV, 2.2 at 6.1 eV and 6.0 at 9.5 eV.", "Sunlight (AM1.5G) offers 1.1 mA/cm² above the band gap of 3.19 eV, of which a film 500 nm thick on a mirror, with no reflection at its front, absorbs 0.7 by direct transitions. With only the radiative loss of a perfect absorber with that gap, a film's efficiency would be 1.9%.", "The remaining notes are on the crystal's structure and ground state.", "The magnetic order is undecided, since the lowest states are too close to rank with confidence.", "The gap depends on the order: in r²SCAN+U and on the same k-points, another state, with opposed spins and no net moment, has a gap that is 0.10 eV wider."]}, "run_times": {"this_property": ["HSE06 single point with band energies (14 atoms, 36 k-points, bands at 9 k-points, spin-polarised): 30 s on 16 vCPUs (AMD EPYC).", "r²SCAN+U single point with independent-particle optics (14 atoms, 128 k-points, 64-point k-mesh for the optics, 110 bands, k·p interpolation between the k-points, spin-polarised): 33 s on 16 vCPUs (Intel Xeon).", "r²SCAN+U single point with independent-particle optics (14 atoms, 128 k-points, 1 k-point for the optics, 29 empty bands, spin-polarised): 24 s on 16 vCPUs (Intel Xeon).", "Together these used 23 vCPU-minutes."]}}